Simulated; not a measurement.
{"formula": "AgGaGeSe4", "space_group": "I-4", "property": "lattice thermal conductivity", "of": {"temperature_K": 600}, "method": {"name": "the phonons' Boltzmann equation with three-phonon, four-phonon and isotope scattering, and wave-like tunnelling between branches, on forces from r²SCAN+rVV10", "program": "The DFT code, phono3py 4.13 and FourPhonon 1.3, with our own scripts for the force constants", "known_error": "In our test of r²SCAN near 300 K on 7 crystals with such strongly damped phonons, it was typically a factor of 1.4 from the measured value, and mostly too low."}, "notes": ["The crystal is taken as perfectly ordered, and any mixing of its elements on one kind of site, as in a solid solution, would usually lower the conductivity, and greatly if their masses differ widely.", "The conductivity is a mean over directions, for the perfect lattice as it is at 0 K, whether or not that survives to this temperature.", "The force constants were fitted to the forces in 206 randomly displaced supercells, with Born charges found by perturbation theory with r²SCAN.", "The strongest bonds set the cubic forces' share, which says little of a loosely held atom.", "The carriers' medians are weighted by the heat that each mode carries, and that of the free path needn't be the product of the other two. These medians follow whichever modes still carry the heat, so more scattering can raise them.", "Branches are counted from the lowest at each wavevector.", "The phonons' mesh has 1,694 wavevectors, and a listed mode's share of the heat is that of all its equivalent wavevectors together. The modes nearest Γ also stand for the longer waves that the mesh misses, so their shares, and those of the lowest frequencies, depend on the mesh. The four-phonon rates are sampled at random, so the lifetime and share of a mode that is scattered mostly that way can be far off.", "Tunnelling between branches is in the conductivity, and is left out of the shares of the heat and of the medians.", "Wavevectors q are in the reciprocal axes of the conventional cell.", "The remaining notes are on the crystal's structure and ground state.", "r²SCAN+rVV10 puts Cu's and Ag's filled d levels too high, so such a compound's gap is typically 0.6 to 1.1 eV too narrow, and can close."], "caution": "Some of these results are doubtful; see the notes after them.", "values": {"conductivity_W_per_m_K": 1.1, "conductivity_by_axis_W_per_m_K": {"a": 1.1, "b": 1.1, "c": 1.2}, "isotopically_pure_conductivity_W_per_m_K": 1.1, "conductivity_in_100_nm_grains_W_per_m_K": 0.82, "conductivity_by_axis_within_one_100_nm_grain_W_per_m_K": {"a": 0.8, "b": 0.8, "c": 0.85}, "frequency_below_which_heat_is_carried_in_100_nm_grains_cm-1": {"50%": 32, "90%": 75}, "percent_of_heat_by_the_lowest_three_branches_in_100_nm_grains": 81, "lattice_thermal_diffusivity_mm2_per_s": 0.68, "isochoric_heat_capacity_MJ_per_m3_K": 1.65, "heat_carriers": {"median_free_path_nm": 29, "median_speed_km_per_s": 1.8, "median_lifetime_ps": 16, "percent_of_heat_capacity_that_carries_half_the_heat": 0.55}, "frequency_below_which_heat_is_carried_cm-1": {"50%": 26, "90%": 62}, "percent_of_heat_by_frequency_cm-1": {"0 to 10": 3, "10 to 20": 31, "20 to 30": 24, "30 to 40": 20, "40 to 50": 7, "50 to 60": 4, "60 to 70": 2, "70 to 80": 3, "80 to 90": 1, "90 to 100": 2, "over 100": 4}, "percent_of_heat_by_branch": {"1": 36, "2": 26, "3": 24, "4": 2, "5": 2, "6": 3, "7 to 21": 6}, "modes_that_carry_the_most_heat": [{"branch": 3, "at": "q = (1/11, 0, 0)", "equivalent_wavevectors": 4, "frequency_cm-1": 17, "speed_km_per_s": 3.1, "lifetime_ps": 41, "percent_of_heat": 4.3}, {"branch": 3, "at": "q = (1/11, 0, 1/7)", "equivalent_wavevectors": 8, "frequency_cm-1": 25, "speed_km_per_s": 3.4, "lifetime_ps": 18, "percent_of_heat": 3.7}, {"branch": 3, "at": "q = (0, 0, 1/7)", "equivalent_wavevectors": 2, "frequency_cm-1": 15, "speed_km_per_s": 3.2, "lifetime_ps": 78, "percent_of_heat": 3.6}, {"branch": 1, "at": "q = (1/11, 0, 1/7)", "equivalent_wavevectors": 8, "frequency_cm-1": 10, "speed_km_per_s": 1.5, "lifetime_ps": 92, "percent_of_heat": 3.5}, {"branch": 1, "at": "q = (1/11, 0, 0)", "equivalent_wavevectors": 4, "frequency_cm-1": 11, "speed_km_per_s": 2.0, "lifetime_ps": 73, "percent_of_heat": 3.2}, {"branch": 2, "at": "q = (1/11, 0, 0)", "equivalent_wavevectors": 4, "frequency_cm-1": 12, "speed_km_per_s": 2.2, "lifetime_ps": 52, "percent_of_heat": 2.8}, {"branch": 2, "at": "q = (1/11, 0, 1/7)", "equivalent_wavevectors": 8, "frequency_cm-1": 16, "speed_km_per_s": 2.1, "lifetime_ps": 32, "percent_of_heat": 2.6}, {"branch": 1, "at": "q = (1/11, 1/11, 1/7)", "equivalent_wavevectors": 8, "frequency_cm-1": 15, "speed_km_per_s": 2.0, "lifetime_ps": 41, "percent_of_heat": 2.5}], "heat_capacity_weighted_anharmonic_linewidth_percent_of_frequency": 4.4, "that_linewidth_without_four_phonon_scattering_percent": 2.7, "cubic_forces_at_classical_thermal_displacements_percent_of_harmonic": 27, "four_phonon_percent_of_heat_carrying_phonons_scattering": 24, "tunnelling_percent_of_conductivity": 10}, "structure": {"cell": {"a": 5.765, "c": 10.458}, "sites": [["Ag", "2a", 0, 0, 0], ["Ga", "2c", 0, 0.5, 0.25], ["Ge", "2b", 0, 0, 0.5], ["Se", "8g", 0.2207, 0.2409, 0.6383]], "relaxed_in": "r²SCAN+rVV10", "starting_structure": "a calculated one, made by putting other elements into a structure from the Materials Project or the Crystallography Open Database and relaxing it with the learned potential PET-OMat"}, "ground_state": {"method": "r²SCAN+rVV10", "program": "dft", "energy_above_hull_meV_per_atom": 0, "magnetic_order": "none"}, "notes_on_the_results": {"notes": ["The conductivity would be 33% higher without four-phonon scattering, and unchanged in the relaxation-time approximation.", "Our own correction for the longest sound waves, which phono3py's mesh samples poorly, gives 13% of the conductivity.", "The grains' walls are taken to scatter every phonon. The conductivity in grains includes 0.11 W/(m K) of tunnelling, which was calculated again with the walls' scattering added to the modes' widths. The values by axis within one grain include tunnelling.", "Tunnelling isn't calculated again for the mean values without four-phonon scattering and with one isotope of each element, but is held at 0.11 W/(m K).", "By the fitted force constants, the lowest optical mode at Γ is 50 cm⁻¹, moving the atoms mostly perpendicular to c, with 46% of its kinetic energy on Ag and 44% on Se; and the lowest mode of the waves that double the cell, at q = (1/2, 0, 1/2), is 36 cm⁻¹, with 48% of its kinetic energy on Se, 29% on Ag and 13% on Ga. Under 40 cm⁻¹ the fit can be off by tens of cm⁻¹, and can hide a weak instability. A mode can be low because its atoms are heavy, so these shares needn't show which atom is held most loosely.", "At 600 K its phonons are strongly damped. Heat then also shifts their frequencies, which is left out, and can change the value by a third or more.", "A separate calculation of its harmonic spectrum, by frozen waves, found no imaginary mode at its own wavevectors."]}, "run_times": {"this_property": ["Drawing of randomly displaced supercells: 2 s on 4 vCPUs (AMD EPYC).", "r²SCAN+rVV10 single point, 140 runs: from 7 s (21 atoms, 18 k-points) to 20 s (35 atoms, 12 k-points) on 16 vCPUs (AMD EPYC), summing to 25 min.", "r²SCAN+rVV10 single point, 70 runs: from 13 s (21 atoms, 9 k-points) to 27 s (28 atoms, 9 k-points) on 4 vCPUs (AMD EPYC), summing to 22 min.", "r²SCAN DFPT permittivity and Born charges with their ground state (7 atoms, 5×5×5 k-mesh, further k-points of its own for the field's response): 25 s on 16 vCPUs (AMD EPYC).", "phono3py and FourPhonon, phonon Boltzmann transport with three-phonon scattering and randomly sampled four-phonon processes, after a fit of force constants to given forces (7 atoms, 1,694 three-phonon q-points): 4.0 min on 16 vCPUs (AMD EPYC).", "Together these used 9.4 vCPU-hours."]}}